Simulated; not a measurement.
{"formula": "K3Sm2YSe6", "space_group": "C2/m", "property": "refractive index and optical absorption", "method": {"name": "r²SCAN+rVV10 by independent particles, moved to HSE06's gap, without excitons, local fields, phonons or spin–orbit coupling", "program": "our DFT code", "known_error": "We have no test with 4f electrons held in the core, and in our tests on 54 other crystals with direct gaps over 1.2 eV, it missed the refractive index measured below the gap by 3% on average."}, "notes": ["The 4f electrons of Sm are held in the core, so every transition from or to them is missing, and the real crystal can absorb light below these onsets.", "The onsets share the error of HSE06's gap. In our tests on six semiconductors with 4f electrons in the core, HSE06's gap was narrower than the measured one, mostly an edge of absorption, by 0.35 eV on average and by up to 0.6.", "Coordinates of k are in the reciprocal axes of the conventional cell.", "The remaining notes are on the crystal's structure and ground state.", "Sm is calculated as trivalent, with its 4f electrons held in the core, so their moment and levels are left out. Its PAW file is pslibrary's, regenerated with an added f projector that was set by agreement with VASP.", "Sm's empty 4f level may really lie below the conduction band, and narrow the gap.", "The gap in r²SCAN+rVV10 is usually too narrow, unless a real 4f level lies inside it."], "values": {"refractive_index_at_long_wavelengths": 2.28, "electronic_permittivity": 5.21, "refractive_index_at_589_nm": 2.43, "refractive_index_at_589_nm_by_polarisation": {"perpendicular to the ab plane": 2.31, "along b": 2.49, "along a": 2.49}, "birefringence_at_long_wavelengths": 0.128, "birefringence_at_589_nm": 0.178, "abbe_number": 11, "onset_of_direct_absorption_at_1_per_μm_eV": 3.4, "onset_above_band_gap_eV": 0.72, "onset_of_direct_absorption_at_10_per_μm_eV": 3.51, "direct_absorption_at_589_nm_per_μm": 0, "efficiency_of_an_ideal_solar_cell_0.5_μm_thick_by_direct_absorption_percent": 1.4}, "structure": {"cell": {"a": 7.324, "b": 12.687, "c": 7.946, "beta": 107.9}, "sites": [["K", "2a", 0, 0, 0], ["K", "4g", 0, 0.3323, 0], ["Sm", "4h", 0, 0.1665, 0.5], ["Y", "2d", 0, 0.5, 0.5], ["Se", "4i", 0.2414, 0, 0.7107], ["Se", "8j", 0.2346, 0.3355, 0.7104]], "relaxed_in": "r²SCAN+rVV10", "starting_structure": "a calculated one from the Alexandria database"}, "ground_state": {"method": "r²SCAN+rVV10", "program": "our DFT code", "energy_above_hull_meV_per_atom": 1, "magnetic_order_without_4f_moments": "none"}, "notes_on_the_results": {"notes": ["Every transition is moved up by 0.51 eV, which makes the least direct gap 3.16 eV, as in HSE06. The band gap in HSE06 is 2.68 eV, and without phonons nothing is absorbed between the two.", "The transition across r²SCAN+rVV10's least direct gap, at a point near k = (0, 0.85, 0), is forbidden or nearly so: its Kane energy 2|p|²/m is under 0.01 eV. The first transition at that point whose mean Kane energy is 1 eV or more lies 0.42 eV higher.", "Some polarisation reaches 1 per μm at 3.39 eV, and at 3.47 eV all of them do, a spread of 0.08 eV. The first polarisation lies along a and the last perpendicular to the ab plane, 86° apart.", "Up to 10 eV, the mean ε₂, smoothed by 0.1 eV, has peaks of 9.0 at 4.0 eV, 8.0 at 6.8 eV and 8.4 at 7.5 eV.", "Sunlight (AM1.5G) offers 4.2 mA/cm² above the band gap of 2.68 eV, of which a film 500 nm thick on a mirror, with no reflection at its front, absorbs 0.6 by direct transitions. With only the radiative loss of a perfect absorber with that gap, a film's efficiency would be 1.4%. With so indirect a gap a real film also absorbs with a phonon's help, as silicon does, and could be far more efficient."]}, "run_times": {"this_property": ["Our DFT code, HSE06 single point with band energies (12 atoms, 30 k-points, bands at 6 k-points): 3.9 min on 16 vCPUs (Intel Xeon).", "Our DFT code, r²SCAN+rVV10 single point with independent-particle optics (12 atoms, 48 k-points, 156 bands, k·p interpolation between the k-points): 1.9 min on 4 vCPUs (Intel Xeon).", "Our DFT code, r²SCAN+rVV10 single point with independent-particle optics (12 atoms, 48 k-points, 1 k-point for the optics, 42 empty bands): 69 s on 4 vCPUs (Intel Xeon).", "Together these used 74 vCPU-minutes."]}}